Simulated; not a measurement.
{"material": "amorphous Al₂Ca₂O₅ on Si", "family": "amorphous insulators on silicon, germanium and other cubic channels", "design": {"channel": "Si", "host": "Al", "guest": "Ca", "share": 0.5, "nitrogen": 0}, "what": "one periodic stack of amorphous Al₂Ca₂O₅ and Si(001), with two interfaces", "formula": "Al28Ca28O86Si88", "method": "A stack is periodic, with two abrupt interfaces on Si(001), and has no native oxide, interlayer, hydrogen or fixed charge. The insulator has just enough extra anions to take the electrons of the faces' cut bonds. The insulator was melted and quenched between the faces by the learned potential PET-MAD, with every mass set to 25 u, under restraints that keep the channel whole, its back bonds free of anions, the anions apart and the film unpolarised. Then r²SCAN relaxed it for up to about eight steps at one k-point, with the channel's inner planes held, and lined up the two sides by the potentials at their atoms. The insulator's edges are medians over 6 cells of the glass alone, which PET-MAD quenched and r²SCAN relaxed. They are from PBE0 with 1/ε∞ of exact exchange, in one snapshot of PET-MAD's zero-point and 300 K vibrations. The channel's edges are HSE06's at r²SCAN's lattice, with the valence edge raised as spin–orbit coupling raises r²SCAN's. The code is our DFT code, but for the channel's lattice and spin–orbit shift and the glass's ε∞, which are VASP's.", "check_against_measurements": {"summary": "This method failed its check, against internal photoemission from one group on 12 channels and photoemission from seven groups on silicon. Between channels, a change in the insulator's conduction edge over the channel's valence edge was 0.68 eV off (root mean square), where 0.5 was allowed and predicting no change gives 0.70. A change of insulator was 0.69 eV off for electrons, against 0.64, and 0.87 for holes, against 0.92. Without silica, both were about twice as far off as predicting no change. Against internal photoemission, the conduction edges of insulators other than silica lay 0.5 eV too low on silicon, on average, and 0.5 eV too high on germanium. Barriers for holes were 0.7 eV too high on average, and Al₂O₃'s and HfO₂'s on silicon 0.9 to 2.3 eV too high. Nine of the alloy channels weren't compared, SiGe among them. The channel's gap, which the barrier for electrons subtracts, is unchecked, as are the density, the permittivity and the bonds.", "properties": {}}, "caveats": ["The potential feels no long-range field, and it sets where the ions near the interface end up, and so the interface's dipole. Melting eight pairs again in r²SCAN moved their mean barriers by up to 0.7 eV, and the standard errors leave that out.", "A stack has a gap if r²SCAN gives it over 0.3 eV at its one k-point. The others are averaged in, and the mean is unsound if they are the majority.", "By our own rule, a cell is partly crystallised if its cations' strongest Bragg peak is over half a perfect crystal's. Glassy ones have 0.15 to 0.4 of it, and some lie between.", "The hybrid's gaps of these glasses can miss those of real films by about 2 eV either way. Silica's is 9.9 eV against a measured 8.9 (Afanas'ev and Stesmans, 2000)."], "against_photoemission": "This very pair wasn't compared. In the check's Al₂O₃ on Si, the insulator's conduction edge over the channel's valence edge is 1.37 eV below the median of 4 series of measurements (whose values span 0.6 eV), and the barrier for holes is 1.87 eV above the median of 6 series of measurements (whose values span 1.0 eV). In the check's Al₂Hf₂O₇ on Si, the insulator's conduction edge over the channel's valence edge is 0.76 eV below one group's measured value, and the barrier for holes is 1.77 eV above one group's measured value. In the check's AlLaO₃ on Si, the insulator's conduction edge over the channel's valence edge is within 0.1 eV of one group's measured value, and the barrier for holes is 0.36 eV above what follows from that group's gap of the insulator. This design may miss by another amount.", "this_stack": {"electron_barrier_ev": 1.725, "hole_barrier_ev": 3.506, "r2scan_gap_at_one_k_point_ev": 1.135}, "mean_of_all_stacks": {"electron_barrier_ev": 1.663, "hole_barrier_ev": 3.57, "percent_with_a_gap": 100.0}, "partly_crystallised": false, "strongest_bragg_peak_of_the_cations": 0.178, "mean_atom_of_the_channel_faces": {"bonds_to_insulator_anions": 2.0, "bonds_to_insulator_cations": 0.0, "bonds_along_the_face": 0.0, "share_with_under_four_bonds": 0.0}, "largest_force_left_ev_angstrom": 0.101, "quench_ps": 13.8, "structure_from_learned_potential": {"lattice_angstrom": [[10.88, 0.0, 0.0], [0.0, 10.88, 0.0], [0.0, 0.0, 33.215]], "sites_fractional": [["Si", 0.9734, 0.9778, 0.4144], ["Si", 0.2771, 0.2598, 0.4098], ["Si", 0.0132, 0.5248, 0.413], ["Si", 0.2298, 0.7205, 0.4126], ["Si", 0.5255, 0.0324, 0.4111], ["Si", 0.7337, 0.2375, 0.4118], ["Si", 0.47, 0.4817, 0.411], ["Si", 0.7738, 0.7651, 0.4085], ["Si", 0.1226, 0.3724, 0.374], ["Si", 0.3828, 0.1273, 0.3666], ["Si", 0.1247, 0.8744, 0.3729], ["Si", 0.3687, 0.6214, 0.3687], ["Si", 0.6257, 0.3813, 0.3716], ["Si", 0.874, 0.1239, 0.3715], ["Si", 0.6263, 0.878, 0.3717], ["Si", 0.8836, 0.6302, 0.3673], ["Si", 0.0005, 0.2497, 0.3303], ["Si", 0.2503, 0.999, 0.3293], ["Si", 0.006, 0.7547, 0.3272], ["Si", 0.244, 0.4956, 0.3285], ["Si", 0.5062, 0.2558, 0.3273], ["Si", 0.7498, 0.0003, 0.3286], ["Si", 0.4994, 0.7513, 0.3299], ["Si", 0.7517, 0.5024, 0.329], ["Si", 0.125, 0.125, 0.2866], ["Si", 0.375, 0.375, 0.2866], ["Si", 0.125, 0.625, 0.2866], ["Si", 0.375, 0.875, 0.2866], ["Si", 0.625, 0.125, 0.2866], ["Si", 0.875, 0.375, 0.2866], ["Si", 0.625, 0.625, 0.2866], ["Si", 0.875, 0.875, 0.2866], ["Si", 0.0, 0.0, 0.2457], ["Si", 0.25, 0.25, 0.2457], ["Si", 0.0, 0.5, 0.2457], ["Si", 0.25, 0.75, 0.2457], ["Si", 0.5, 0.0, 0.2457], ["Si", 0.75, 0.25, 0.2457], ["Si", 0.5, 0.5, 0.2457], ["Si", 0.75, 0.75, 0.2457], ["Si", 0.125, 0.375, 0.2047], ["Si", 0.375, 0.125, 0.2047], ["Si", 0.125, 0.875, 0.2047], ["Si", 0.375, 0.625, 0.2047], ["Si", 0.625, 0.375, 0.2047], ["Si", 0.875, 0.125, 0.2047], ["Si", 0.625, 0.875, 0.2047], ["Si", 0.875, 0.625, 0.2047], ["Si", 0.0, 0.25, 0.1638], ["Si", 0.25, 0.0, 0.1638], ["Si", 0.0, 0.75, 0.1638], ["Si", 0.25, 0.5, 0.1638], ["Si", 0.5, 0.25, 0.1638], ["Si", 0.75, 0.0, 0.1638], ["Si", 0.5, 0.75, 0.1638], ["Si", 0.75, 0.5, 0.1638], ["Si", 0.125, 0.125, 0.1228], ["Si", 0.375, 0.375, 0.1228], ["Si", 0.125, 0.625, 0.1228], ["Si", 0.375, 0.875, 0.1228], ["Si", 0.625, 0.125, 0.1228], ["Si", 0.875, 0.375, 0.1228], ["Si", 0.625, 0.625, 0.1228], ["Si", 0.875, 0.875, 0.1228], ["Si", 0.9997, 0.0014, 0.0805], ["Si", 0.2463, 0.2548, 0.0804], ["Si", 0.9974, 0.5032, 0.0824], ["Si", 0.2417, 0.7603, 0.0829], ["Si", 0.4943, 0.0072, 0.0824], ["Si", 0.7481, 0.2524, 0.083], ["Si", 0.4945, 0.5073, 0.0819], ["Si", 0.7489, 0.7509, 0.0812], ["Si", 0.1228, 0.3854, 0.04], ["Si", 0.3738, 0.1343, 0.0389], ["Si", 0.1248, 0.8822, 0.0373], ["Si", 0.3672, 0.6396, 0.0435], ["Si", 0.6295, 0.388, 0.0435], ["Si", 0.8733, 0.1289, 0.0414], ["Si", 0.6198, 0.8802, 0.0433], ["Si", 0.8771, 0.6289, 0.0401], ["Si", 0.9759, 0.277, 0.002], ["Si", 0.2711, 0.9912, 0.9962], ["Si", 0.0149, 0.7351, 0.9979], ["Si", 0.2285, 0.5378, 0.0017], ["Si", 0.5273, 0.2481, 0.0039], ["Si", 0.7261, 0.0189, 0.0029], ["Si", 0.474, 0.7811, 0.0032], ["Si", 0.7704, 0.486, 0.9999], ["O", 0.3791, 0.8868, 0.9836], ["Ca", 0.9913, 0.2419, 0.8085], ["O", 0.12, 0.9103, 0.7495], ["Ca", 0.5648, 0.1061, 0.9265], ["Al", 0.3848, 0.2425, 0.8639], ["O", 0.2185, 0.3424, 0.6115], ["O", 0.5523, 0.7335, 0.8018], ["Al", 0.0705, 0.332, 0.6323], ["O", 0.707, 0.1946, 0.8935], ["O", 0.5663, 0.0717, 0.5318], ["O", 0.6155, 0.4613, 0.765], ["O", 0.8781, 0.5063, 0.7634], ["Al", 0.5218, 0.9433, 0.5022], ["O", 0.3127, 0.3487, 0.6924], ["O", 0.6159, 0.4772, 0.679], ["Al", 0.4713, 0.5346, 0.505], ["Al", 0.6592, 0.0464, 0.5751], ["Ca", 0.0358, 0.6422, 0.5049], ["Ca", 0.7397, 0.1215, 0.7404], ["O", 0.0878, 0.232, 0.6749], ["O", 0.2845, 0.7733, 0.4546], ["Al", 0.3526, 0.352, 0.6402], ["Al", 0.4304, 0.072, 0.737], ["O", 0.5637, 0.7045, 0.6346], ["O", 0.9438, 0.0967, 0.5329], ["O", 0.8467, 0.3623, 0.5317], ["Ca", 0.6792, 0.3956, 0.8898], ["O", 0.4933, 0.5456, 0.4535], ["Ca", 0.3533, 0.7134, 0.6513], ["Al", 0.0106, 0.0013, 0.8568], ["Ca", 0.8392, 0.9169, 0.5085], ["Al", 0.037, 0.6095, 0.6171], ["O", 0.0108, 0.1587, 0.8724], ["Ca", 0.6357, 0.3491, 0.5411], ["O", 0.2552, 0.2296, 0.8317], ["O", 0.2547, 0.1818, 0.4501], ["O", 0.634, 0.8257, 0.7291], ["Ca", 0.2686, 0.7692, 0.7606], ["O", 0.4219, 0.1995, 0.7693], ["O", 0.9679, 0.2429, 0.6045], ["O", 0.7271, 0.5155, 0.8369], ["Al", 0.6228, 0.6367, 0.9323], ["Ca", 0.2647, 0.4878, 0.5664], ["Ca", 0.7442, 0.7266, 0.8342], ["Al", 0.4599, 0.0739, 0.6592], ["Ca", 0.8735, 0.1283, 0.9208], ["Al", 0.2161, 0.2192, 0.705], ["O", 0.044, 0.2899, 0.4861], ["O", 0.6662, 0.4554, 0.5996], ["O", 0.3631, 0.6582, 0.7153], ["O", 0.5356, 0.725, 0.9638], ["Al", 0.905, 0.3601, 0.4811], ["O", 0.4216, 0.0899, 0.8799], ["Al", 0.8306, 0.8449, 0.9267], ["Al", 0.5844, 0.8651, 0.6432], ["O", 0.0041, 0.4742, 0.6474], ["Al", 0.2997, 0.2963, 0.7857], ["O", 0.3767, 0.3672, 0.422], ["O", 0.4111, 0.4984, 0.6249], ["O", 0.7885, 0.2757, 0.7949], ["O", 0.349, 0.625, 0.5235], ["O", 0.503, 0.3023, 0.9585], ["O", 0.5213, 0.5274, 0.9092], ["O", 0.1537, 0.693, 0.6409], ["Ca", 0.5115, 0.3405, 0.7231], ["Al", 0.5703, 0.5405, 0.6318], ["Ca", 0.1647, 0.2069, 0.9151], ["O", 0.097, 0.6537, 0.7439], ["O", 0.8756, 0.9591, 0.7247], ["O", 0.336, 0.4491, 0.7795], ["O", 0.0632, 0.5572, 0.5673], ["O", 0.9466, 0.4985, 0.4564], ["Ca", 0.8178, 0.5616, 0.5665], ["O", 0.7197, 0.529, 0.9563], ["Al", 0.7549, 0.437, 0.7906], ["O", 0.7217, 0.7404, 0.9061], ["O", 0.7456, 0.8713, 0.6565], ["Ca", 0.305, 0.9305, 0.9], ["Ca", 0.5631, 0.6308, 0.7269], ["O", 0.7872, 0.2905, 0.4536], ["Al", 0.5624, 0.8747, 0.7751], ["O", 0.7562, 0.9702, 0.9564], ["O", 0.1233, 0.6354, 0.9849], ["O", 0.5823, 0.0216, 0.621], ["Ca", 0.2473, 0.9784, 0.4642], ["Ca", 0.3683, 0.1996, 0.5086], ["Al", 0.0614, 0.1395, 0.4972], ["O", 0.3119, 0.4883, 0.9659], ["O", 0.9419, 0.7865, 0.9593], ["O", 0.6498, 0.999, 0.7914], ["O", 0.6316, 0.1325, 0.4242], ["O", 0.904, 0.7772, 0.7885], ["O", 0.0295, 0.026, 0.4576], ["Al", 0.4153, 0.4231, 0.9329], ["Ca", 0.0576, 0.8102, 0.6857], ["O", 0.8699, 0.7028, 0.7091], ["Ca", 0.837, 0.458, 0.6926], ["O", 0.9774, 0.0323, 0.8049], ["O", 0.72, 0.6759, 0.4421], ["O", 0.1952, 0.0915, 0.5223], ["O", 0.3231, 0.3309, 0.9031], ["Al", 0.6989, 0.6914, 0.4937], ["O", 0.4543, 0.2269, 0.6372], ["O", 0.6243, 0.1312, 0.9926], ["O", 0.1626, 0.9465, 0.8557], ["O", 0.5142, 0.3235, 0.8482], ["O", 0.5547, 0.1093, 0.7048], ["O", 0.987, 0.9355, 0.6289], ["O", 0.7335, 0.1904, 0.5791], ["O", 0.2321, 0.0401, 0.9521], ["O", 0.8699, 0.8721, 0.4296], ["O", 0.4334, 0.3881, 0.5257], ["O", 0.0198, 0.2169, 0.9606], ["Al", 0.8842, 0.2247, 0.5607], ["O", 0.408, 0.9374, 0.7659], ["O", 0.8662, 0.3743, 0.989], ["O", 0.1427, 0.81, 0.5233], ["Ca", 0.2244, 0.5106, 0.7238], ["O", 0.3181, 0.0945, 0.698], ["O", 0.3821, 0.8932, 0.5206], ["O", 0.4632, 0.0003, 0.4547], ["O", 0.8991, 0.9316, 0.8881], ["Al", 0.9684, 0.9164, 0.7681], ["Ca", 0.4998, 0.5165, 0.8194], ["Ca", 0.1127, 0.9637, 0.5682], ["O", 0.6436, 0.8437, 0.4979], ["O", 0.12, 0.6254, 0.4288], ["Al", 0.9415, 0.6533, 0.7552], ["Al", 0.7785, 0.8361, 0.7076], ["Ca", 0.6356, 0.1637, 0.8294], ["Ca", 0.2186, 0.0387, 0.7964], ["Ca", 0.9278, 0.1138, 0.6605], ["O", 0.6249, 0.571, 0.5205], ["O", 0.7942, 0.2505, 0.6891], ["O", 0.4369, 0.9077, 0.6618], ["O", 0.8971, 0.6974, 0.613], ["Al", 0.8535, 0.853, 0.615], ["O", 0.8461, 0.7061, 0.5165], ["Al", 0.2932, 0.7673, 0.5096], ["O", 0.771, 0.9259, 0.5753], ["O", 0.1716, 0.2407, 0.7566], ["Ca", 0.6624, 0.2751, 0.6385]]}, "structure_after_r2scan": {"lattice_angstrom": [[10.88, 0.0, 0.0], [0.0, 10.88, 0.0], [0.0, 0.0, 33.215]], "sites_fractional": [["Si", 0.9741, 0.9696, 0.4116], ["Si", 0.2763, 0.2536, 0.4074], ["Si", 0.0119, 0.5192, 0.411], ["Si", 0.2296, 0.713, 0.4104], ["Si", 0.5246, 0.028, 0.4098], ["Si", 0.7317, 0.2336, 0.4101], ["Si", 0.4685, 0.4747, 0.4091], ["Si", 0.7728, 0.7593, 0.4062], ["Si", 0.121, 0.3676, 0.3731], ["Si", 0.383, 0.1229, 0.3651], ["Si", 0.1255, 0.8692, 0.3714], ["Si", 0.3689, 0.6162, 0.3674], ["Si", 0.6256, 0.3783, 0.3706], ["Si", 0.8736, 0.12, 0.3709], ["Si", 0.6243, 0.8738, 0.3711], ["Si", 0.8826, 0.6255, 0.3658], ["Si", 0.9984, 0.247, 0.3294], ["Si", 0.2492, 0.9969, 0.3283], ["Si", 0.0045, 0.7515, 0.3263], ["Si", 0.242, 0.4924, 0.3278], ["Si", 0.5057, 0.2539, 0.3266], ["Si", 0.7479, 0.9979, 0.3282], ["Si", 0.4978, 0.7491, 0.329], ["Si", 0.75, 0.4999, 0.328], ["Si", 0.125, 0.125, 0.2866], ["Si", 0.375, 0.375, 0.2866], ["Si", 0.125, 0.625, 0.2866], ["Si", 0.375, 0.875, 0.2866], ["Si", 0.625, 0.125, 0.2866], ["Si", 0.875, 0.375, 0.2866], ["Si", 0.625, 0.625, 0.2866], ["Si", 0.875, 0.875, 0.2866], ["Si", 0.0, 0.0, 0.2457], ["Si", 0.25, 0.25, 0.2457], ["Si", 0.0, 0.5, 0.2457], ["Si", 0.25, 0.75, 0.2457], ["Si", 0.5, 0.0, 0.2457], ["Si", 0.75, 0.25, 0.2457], ["Si", 0.5, 0.5, 0.2457], ["Si", 0.75, 0.75, 0.2457], ["Si", 0.125, 0.375, 0.2047], ["Si", 0.375, 0.125, 0.2047], ["Si", 0.125, 0.875, 0.2047], ["Si", 0.375, 0.625, 0.2047], ["Si", 0.625, 0.375, 0.2047], ["Si", 0.875, 0.125, 0.2047], ["Si", 0.625, 0.875, 0.2047], ["Si", 0.875, 0.625, 0.2047], ["Si", 0.0, 0.25, 0.1638], ["Si", 0.25, 0.0, 0.1638], ["Si", 0.0, 0.75, 0.1638], ["Si", 0.25, 0.5, 0.1638], ["Si", 0.5, 0.25, 0.1638], ["Si", 0.75, 0.0, 0.1638], ["Si", 0.5, 0.75, 0.1638], ["Si", 0.75, 0.5, 0.1638], ["Si", 0.125, 0.125, 0.1228], ["Si", 0.375, 0.375, 0.1228], ["Si", 0.125, 0.625, 0.1228], ["Si", 0.375, 0.875, 0.1228], ["Si", 0.625, 0.125, 0.1228], ["Si", 0.875, 0.375, 0.1228], ["Si", 0.625, 0.625, 0.1228], ["Si", 0.875, 0.875, 0.1228], ["Si", 0.001, 0.9993, 0.0804], ["Si", 0.2483, 0.2527, 0.0803], ["Si", 0.9994, 0.5005, 0.0822], ["Si", 0.2454, 0.7562, 0.0822], ["Si", 0.4968, 0.0043, 0.0818], ["Si", 0.7502, 0.2493, 0.0823], ["Si", 0.4964, 0.5048, 0.0815], ["Si", 0.7499, 0.7492, 0.0812], ["Si", 0.1247, 0.3814, 0.0393], ["Si", 0.3751, 0.1307, 0.0382], ["Si", 0.1245, 0.8767, 0.0373], ["Si", 0.3702, 0.6346, 0.0417], ["Si", 0.6291, 0.3826, 0.0427], ["Si", 0.8759, 0.1255, 0.0399], ["Si", 0.6204, 0.8747, 0.0417], ["Si", 0.8771, 0.6253, 0.0404], ["Si", 0.977, 0.276, 0.0004], ["Si", 0.269, 0.987, 0.9968], ["Si", 0.0168, 0.727, 0.9978], ["Si", 0.231, 0.5314, 0.0002], ["Si", 0.53, 0.241, 0.0024], ["Si", 0.7292, 0.0128, 0.0018], ["Si", 0.4738, 0.7774, 0.0004], ["Si", 0.7708, 0.4825, 0.0001], ["O", 0.3761, 0.8832, 0.9823], ["Ca", 0.0094, 0.217, 0.8069], ["O", 0.1383, 0.8865, 0.7487], ["Ca", 0.5759, 0.0938, 0.9251], ["Al", 0.3932, 0.2276, 0.8627], ["O", 0.2313, 0.3199, 0.6084], ["O", 0.5727, 0.7083, 0.798], ["Al", 0.084, 0.307, 0.6293], ["O", 0.7192, 0.181, 0.8918], ["O", 0.5777, 0.0532, 0.5306], ["O", 0.6351, 0.4378, 0.7621], ["O", 0.8965, 0.4811, 0.7612], ["Al", 0.5278, 0.9281, 0.5008], ["O", 0.3259, 0.323, 0.6888], ["O", 0.6285, 0.449, 0.6765], ["Al", 0.4793, 0.5187, 0.5027], ["Al", 0.6729, 0.025, 0.5732], ["Ca", 0.0437, 0.6251, 0.5033], ["Ca", 0.757, 0.0979, 0.738], ["O", 0.1029, 0.2059, 0.6714], ["O", 0.2904, 0.7602, 0.4523], ["Al", 0.366, 0.327, 0.6369], ["Al", 0.4456, 0.0465, 0.7341], ["O", 0.5804, 0.6794, 0.6338], ["O", 0.9504, 0.0822, 0.529], ["O", 0.8556, 0.3456, 0.5299], ["Ca", 0.6837, 0.3815, 0.8901], ["O", 0.4959, 0.538, 0.4514], ["Ca", 0.368, 0.6891, 0.6479], ["Al", 0.0249, 0.9803, 0.8565], ["Ca", 0.8474, 0.8996, 0.5054], ["Al", 0.0487, 0.5842, 0.6143], ["O", 0.0263, 0.1383, 0.8712], ["Ca", 0.6438, 0.3269, 0.5384], ["O", 0.2677, 0.2109, 0.8288], ["O", 0.2556, 0.1687, 0.4464], ["O", 0.6496, 0.8053, 0.7255], ["Ca", 0.2869, 0.7452, 0.7567], ["O", 0.4345, 0.1724, 0.7667], ["O", 0.9826, 0.2178, 0.6012], ["O", 0.7427, 0.4908, 0.835], ["Al", 0.6223, 0.6307, 0.9307], ["Ca", 0.2761, 0.4673, 0.5638], ["Ca", 0.7612, 0.7018, 0.8329], ["Al", 0.4742, 0.0502, 0.6564], ["Ca", 0.8859, 0.1129, 0.9198], ["Al", 0.2303, 0.1932, 0.702], ["O", 0.044, 0.2745, 0.4795], ["O", 0.6776, 0.4318, 0.5969], ["O", 0.3812, 0.6324, 0.7118], ["O", 0.5303, 0.7261, 0.959], ["Al", 0.9067, 0.3481, 0.4784], ["O", 0.4231, 0.0773, 0.882], ["Al", 0.8338, 0.8337, 0.9257], ["Al", 0.6005, 0.8412, 0.6424], ["O", 0.0149, 0.4482, 0.6442], ["Al", 0.3138, 0.271, 0.7823], ["O", 0.3745, 0.3611, 0.4206], ["O", 0.4245, 0.4743, 0.6222], ["O", 0.8057, 0.2516, 0.7919], ["O", 0.3555, 0.6083, 0.5213], ["O", 0.5051, 0.2939, 0.9564], ["O", 0.5247, 0.5184, 0.9072], ["O", 0.167, 0.6632, 0.6393], ["Ca", 0.5213, 0.3201, 0.7223], ["Al", 0.5835, 0.5153, 0.6297], ["Ca", 0.1722, 0.2039, 0.9156], ["O", 0.1135, 0.6306, 0.74], ["O", 0.8942, 0.9332, 0.723], ["O", 0.3574, 0.4216, 0.7739], ["O", 0.0761, 0.5342, 0.5644], ["O", 0.9476, 0.488, 0.4544], ["Ca", 0.8226, 0.5438, 0.5634], ["O", 0.7169, 0.5269, 0.957], ["Al", 0.7732, 0.413, 0.7886], ["O", 0.7259, 0.7293, 0.904], ["O", 0.7634, 0.8477, 0.6542], ["Ca", 0.3083, 0.9187, 0.9042], ["Ca", 0.5822, 0.6077, 0.7235], ["O", 0.7819, 0.2859, 0.4525], ["Al", 0.5801, 0.8514, 0.7725], ["O", 0.76, 0.9616, 0.955], ["O", 0.1251, 0.6287, 0.9835], ["O", 0.5988, 0.9968, 0.6193], ["Ca", 0.2502, 0.9636, 0.4615], ["Ca", 0.3759, 0.183, 0.5032], ["Al", 0.0667, 0.1271, 0.4931], ["O", 0.3096, 0.4798, 0.963], ["O", 0.9432, 0.7757, 0.9588], ["O", 0.6633, 0.9786, 0.7889], ["O", 0.627, 0.1314, 0.4226], ["O", 0.9211, 0.7517, 0.7861], ["O", 0.0343, 0.0113, 0.4549], ["Al", 0.4174, 0.4155, 0.9312], ["Ca", 0.0723, 0.7843, 0.6831], ["O", 0.8841, 0.677, 0.7067], ["Ca", 0.8508, 0.4315, 0.6907], ["O", 0.9951, 0.0081, 0.8038], ["O", 0.7227, 0.6661, 0.4393], ["O", 0.2006, 0.0795, 0.5183], ["O", 0.33, 0.3253, 0.8991], ["Al", 0.7049, 0.6756, 0.4912], ["O", 0.4664, 0.2011, 0.6333], ["O", 0.6277, 0.1251, 0.9906], ["O", 0.1757, 0.9221, 0.8556], ["O", 0.5263, 0.3024, 0.8459], ["O", 0.5694, 0.0871, 0.7019], ["O", 0.0038, 0.9112, 0.6257], ["O", 0.7446, 0.1705, 0.5772], ["O", 0.2249, 0.0348, 0.9529], ["O", 0.8688, 0.8661, 0.427], ["O", 0.443, 0.3703, 0.5222], ["O", 0.0208, 0.2215, 0.9579], ["Al", 0.8934, 0.2071, 0.5583], ["O", 0.4253, 0.911, 0.7629], ["O", 0.8684, 0.3744, 0.9877], ["O", 0.149, 0.7945, 0.5208], ["Ca", 0.2403, 0.487, 0.7195], ["O", 0.3337, 0.0694, 0.6949], ["O", 0.388, 0.8771, 0.5187], ["O", 0.4667, 0.9933, 0.4542], ["O", 0.9078, 0.9157, 0.887], ["Al", 0.9866, 0.8922, 0.7669], ["Ca", 0.5166, 0.4932, 0.8155], ["Ca", 0.1204, 0.9517, 0.5644], ["O", 0.6495, 0.8279, 0.496], ["O", 0.1185, 0.6197, 0.4267], ["Al", 0.9585, 0.6283, 0.7526], ["Al", 0.7962, 0.8124, 0.7053], ["Ca", 0.6542, 0.1456, 0.8277], ["Ca", 0.2363, 0.0127, 0.7968], ["Ca", 0.9423, 0.0886, 0.6569], ["O", 0.6332, 0.5536, 0.5178], ["O", 0.8105, 0.2247, 0.6863], ["O", 0.4505, 0.8833, 0.6588], ["O", 0.9108, 0.6743, 0.6098], ["Al", 0.869, 0.8304, 0.6121], ["O", 0.853, 0.689, 0.5134], ["Al", 0.2996, 0.7513, 0.5072], ["O", 0.7867, 0.906, 0.5728], ["O", 0.1858, 0.2156, 0.7534], ["Ca", 0.6742, 0.2518, 0.6369]]}, "definitions": "The barrier for holes is the channel's valence edge less the insulator's, and that for electrons is the insulator's conduction edge less the channel's. By our own rule, the glass's valence edge passes over one filled level for every 20 anions, which in oxides usually puts it 0.2 to 0.7 eV under the highest, and with nitrogen can put it further. Its conduction edge passes over up to as many empty levels that are spread over fewer than ten atoms.", "run_times": ["r²SCAN and HSE06 on the channel's crystal in our DFT code (8 atoms): 26 s on 16 vCPUs (Intel Xeon).", "melt, quench and vibrations of the glass with PET-MAD, 6 runs (117 atoms): 2,950 to 3,845 s each on 4 vCPUs (AMD EPYC).", "r²SCAN relaxation of the glass in our DFT code, 6 runs (117 atoms): 93 to 807 s each on 16 vCPUs (AMD EPYC, Intel Xeon).", "levels of the glass in our DFT code, once with HSE06 and twice with dielectric-dependent PBE0, 6 runs (117 atoms): 237 to 385 s each on 16 vCPUs (AMD EPYC, Intel Xeon).", "melt and quench of the insulator on the channel with PET-MAD, 10 runs (230 atoms): 615 to 1,868 s each on 16 vCPUs (AMD EPYC, Intel Xeon).", "r²SCAN relaxation of the stack in our DFT code, 10 runs (230 atoms): 117 to 334 s each on 16 vCPUs (AMD EPYC, Intel Xeon)."]}